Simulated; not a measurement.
{"formula": "Sr3LaCo2O8", "space_group": "Cm", "property": "orbital make-up of the electronic states", "method": {"name": "r²SCAN+U (U = 2.3 eV on Co), with Löwdin's projections of the states", "program": "our DFT code", "known_error": "In our tests on eleven compounds of Cr to Ni, VASP's U, which acts on other orbitals than our DFT code's, gave the d states 1 to 9 points more of the valence edge, in one made the lowest empty state another band's, and moved the d states' centre up by up to 0.4 eV and the anion's p down by up to 0.6 in the five where those were compared, while another choice of orbitals often changes a share by 10 to 60% of itself."}, "notes": ["Our DFT code projects the states on free atoms' orbitals, made orthogonal by Löwdin's method, and our own script averages over energy, so counts and shares are approximate.", "A shell's centre is the mean energy of the middle 80% of its filled states, over all its element's atoms, and its marks are the means around their 10% and 90% points. Its count includes its share of the bonds, so a formally empty shell has one too.", "What a shell has below the lowest energy that is counted, as in the 2s bands of N, O and F, is left out, so its count can be short.", "Energies are from the valence-band top, and states are counted down to −12 eV. A shell may have gaps between its marks, so its centre is a mean and needn't be a level. Weight in a distant band can pull a mark far out, and the centre too.", "The U lowers the filled states of the shell that it acts on and raises the empty ones, so these figures depend on its size.", "The shares of the highest filled and the lowest empty state are means over any states that are degenerate with them. Those within 0.3 eV can differ, since a flatter band nearby can outweigh that state.", "The rest of the states lies in shells that aren't named, such as most elements' outer s, or in no orbital, as between the atoms. Most metals' empty p shells aren't projected on, so their neighbours' counts and shares take in part of that weight.", "The empty d shell of Sr is projected on for the shares, and not for the counts.", "The d shells of Sr and La are wide enough to take in part of the neighbours' states, so their weight in the filled states can be too high.", "The f shell of La is empty in the free atom, so its count is mixed in from other states, and its weight in the filled states depends much on the projection.", "The remaining notes are on the crystal's structure and ground state.", "The crystal's structure is within 0.1 Å of space group Amm2.", "In our tests on oxides, the gap in r²SCAN with a U missed measured ones by 0.5 eV on average, and was about as often too wide as too narrow.", "r²SCAN+U can choose the wrong magnetic order, or give one to a crystal that really has none.", "With a U, an order of the d orbitals can distort a crystal far more than it really does."], "caution": "The crystal's structure or ground state is in some doubt; see the notes after the results.", "values": {"filled_shells": {"La 5d": {"electrons_per_atom": 1.2, "centre_eV": -2.59, "lower_mark_eV": -4.9, "upper_mark_eV": -1.3}, "La 4f": {"electrons_per_atom": 0.2, "centre_eV": -1.8, "lower_mark_eV": -4.2, "upper_mark_eV": -0.8}, "Co 3d": {"electrons_per_atom": 6.8, "centre_eV": -4.42, "lower_mark_eV": -6.9, "upper_mark_eV": -1.1}, "O 2p": {"electrons_per_atom": 5.1, "centre_eV": -2.31, "lower_mark_eV": -5.0, "upper_mark_eV": -0.8}}, "shares_within_0.3_eV_of_the_valence_band_top_percent": {"O 2p": 76, "Co 3d": 17, "Sr 4d": 1, "La 5d": 1, "the rest": 4}, "shares_within_0.3_eV_of_the_conduction_band_bottom_percent": {"Co 3d": 72, "O 2p": 24, "Sr 4d": 1, "La 5d": 1, "the rest": 3}, "shares_of_the_highest_filled_state_percent": {"O 2p": 79, "Co 3d": 18, "the rest": 2}, "shares_of_the_lowest_empty_state_percent": {"Co 3d": 75, "O 2p": 19, "Sr 4d": 1, "La 5d": 1, "the rest": 3}}, "structure": {"cell": {"a": 12.52, "b": 5.41, "c": 5.368, "beta": 90.03}, "sites": [["Sr", "2a", 0, 0, 0], ["Sr", "2a", 0.2135, 0, 0.4996], ["Sr", "2a", 0.4974, 0, 0.4985], ["La", "2a", 0.7159, 0, 0.9978], ["Co", "2a", 0.3586, 0, 0.9995], ["Co", "2a", 0.8585, 0, 0.4996], ["O", "2a", 0.0116, 0, 0.4974], ["O", "2a", 0.1946, 0, 0.9984], ["O", "2a", 0.5277, 0, 0], ["O", "2a", 0.6997, 0, 0.5016], ["O", "4b", 0.3541, 0.256, 0.2484], ["O", "4b", 0.3556, 0.2558, 0.7499]], "relaxed_in": "r²SCAN+U (U = 2.3 eV on Co)", "starting_structure": "a calculated one from the Materials Project"}, "ground_state": {"method": "r²SCAN+U", "program": "our DFT code", "energy_above_hull_meV_per_atom": 0, "magnetic_order": "antiferromagnetic", "kind_of_order_is_decided_in_this_method": false}, "notes_on_the_results": {"notes": ["The remaining notes are on the crystal's structure and ground state.", "The crystal's relaxation began in space group Amm2 with 14 atoms in the primitive cell, and didn't keep that symmetry.", "The electrons with a U may settle in several states, and this is the lowest that a search found in this cell."]}, "run_times": {"this_property": ["Our DFT code, r²SCAN+U single point with density of states, 2 runs (28 atoms, 108 k-points, 550-point k-mesh for the density of states, spin-polarised): 8.9 to 12 min each on 16 vCPUs (AMD EPYC).", "Of these, the runs added for the analysis of the shells (methods run: r²SCAN+U) used 2.4 vCPU-hours.", "Of these, the runs added for the analysis of the band edges (methods run: r²SCAN+U) used 3.2 vCPU-hours.", "A calculation may also rest on runs that weren't added for it."]}}